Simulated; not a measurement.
{"step": "AlCl3* + ScBr3* → AlBrCl3* + ScBr2*", "face": "Al₃Sc(111)", "about": "Part of a network of reactions for the thermal atomic layer deposition of Al3Sc on itself. The slab was cut from the crystal at rev-vdW-DF2's lattice (a = 4.094 Å), and is 7.3 Å thick, with its lowest 50% of atoms held and Al and Sc outermost. In rev-vdW-DF2 it had the lowest surface energy of 9 endings of 5 low-index faces that aren't polar, each in its smallest cell, at chemical potentials midway between those of the film's equilibria with its two neighbouring solids. In rev-vdW-DF2's tests of this slab with Cl, CO and an adatom, a finer k-mesh than the energies' moved an energy of adsorption by up to 0.03 eV (2.3%), a wider cell (where the site was the same) by 0.04 eV (2.8%), and more held layers by 0.11 eV (7.6%), where the percentages are of those energies' mean size.", "method": "Plane-wave PAW DFT in our DFT code. rev-vdW-DF2 made the structures and vibrations, from starts that learned potentials proposed, and r²SCAN+rVV10, optB88-vdW and RPBE are single points on those structures. optB88-vdW is close kin to rev-vdW-DF2, so their agreement shows little, and RPBE has no dispersion, so it binds large fragments too weakly. A star marks what is adsorbed. Each fragment is alone in its cell on a clean face, where a film that grows is crowded and rough. Energies are electronic, with no zero-point energy unless they say so. The slab is Al84Sc28, with its lowest 56 atoms held, in a cell of 2.03 nm² by 25 Å, with a dipole correction. Its k-mesh is 2×2 shifted for structures and 2×2 shifted for energies, which are extrapolated from a Gaussian smearing of 0.2 eV. Each energy had a search for lower electronic states. rev-vdW-DF2's also tested for a magnet, and the other methods have spin only where it found one. Wavenumbers are with the slab held still, so by the reduced mass the stretch of a bond to one of its atoms is too low, by up to about half where that atom is much the lighter. Reactants and products are each at their lowest found, and apart, from runs that aren't among those timed here. For a metal complex that any cycle doses, a whole silane, H2, O2, O3 and N2O, that is only among the forms in which it lands from the gas. Atoms count as bonded within 1.22 times the sum of their covalent radii plus 0.1 Å, and hollows of different stacking aren't told apart.", "search": "The learned potential PET-MAD began 36 scans and 80 guesses with the bonds half made, and refined the lowest. DFT tried 1 of the lowest paths, and a lower one may exist. Moves between sites and conformers are taken to be faster than the step. One calculator jumped between all these structures, which is the likely cause of any warning on its trajectory's energy.", "known_errors": ["Against 15 barriers of small molecules on Ru, Rh, Ir and NiAl, derived from measurements (three are those of functionals that match molecular beams, one of them RPBE), the mean absolute error was 0.41 eV (46% of the mean size) in rev-vdW-DF2, 0.50 (55%) in r²SCAN+rVV10, 0.35 (39%) in optB88-vdW and 0.16 (18%) in RPBE. On average rev-vdW-DF2 put the 7 from the gas 0.56 eV (77%) too low, the 5 splittings on the surface 0.29 eV (31%) too low and the 3 recombinations 0.28 eV (22%) too high. In rev-vdW-DF2, 29 differences between them of over 0.2 eV (0.87 on average) were 58% off, and 86% had the right sign. So rev-vdW-DF2 missed our pass mark (0.2 eV and 25%, with differences under 50% off and 85% right in sign). RPBE met it. Trends between faces are barely tested. No measured case had a halogen, a precursor or a large ligand, or was on Mo or a silicide.", "In all 26 whole reactions that were checked against tabulated enthalpies (of metal halides, carbonyls and RuO₄), all four methods put the way from the gaseous precursor to the film too far uphill, by a mean 1.6 to 1.9 eV a molecule (47% to 57% of the mean size). Their spread doesn't show this error, and how it's shared among the steps is unknown.", "A random 162 steps were searched again on PET-MAD alone, about three times as hard and from another seed. In rev-vdW-DF2 its top was over 0.1 eV lower (about 14% of a typical barrier) in 24, and that much higher in 11. Only 10 of the lower ones were converged saddles that lead to the products, and those were at most 0.5 eV lower.", "As a test of the program alone, VASP made r²SCAN+rVV10 single points on the same structures for 1099 steps of smaller fragments without spin. Its barriers differed from our DFT code's by a mean 0.004 eV (0.6% of their mean size), and by at most 0.03."], "outcome": "On the lowest proposed path DFT couldn't converge this step's saddle, so the barrier is only an estimate, which may be too high or too low. The top is no stationary point: DFT relaxed it with its reacting coordinates held where PET-MAD's path was highest, and with springs on any other bond within the adsorbate that was about to part. ", "reaction_energy_eV": {"rev-vdW-DF2": 1.34, "r²SCAN+rVV10": 1.39, "optB88-vdW": 1.31, "RPBE": 1.17, "range": "0.22 eV, 17% of their mean size (0.08 eV without RPBE)", "signs": "agree"}, "in_rev-vdW-DF2": {"apart": {"AlCl3*": "Al to 2 Al and 1 Sc; Cl to 1 Al and 1 Sc; Cl to 1 Sc", "ScBr3*": "Sc to 3 Al; Br to 1 Sc (×3)", "AlBrCl3*": "Br to 1 Sc; Cl to 1 Sc", "ScBr2*": "Sc to 3 Al and 2 Sc; Br to 1 Sc (×2)"}, "at_the_top": {"bonds_to_the_slab_Å": {"Al1–Al(s)": [2.79], "Al1–Sc(s)": [2.93], "Cl3–Sc(s)": [2.56], "Cl3–Al(s)": [2.57], "Sc5–Al(s)": [2.84, 2.87, 3.0], "Sc5–Sc(s)": [3.67], "Br6–Sc(s)": [2.77], "Br7–Sc(s)": [2.73], "Br8–Sc(s)": [2.79]}, "own_bonds_Å": {"Al1–Cl2": 2.14, "Al1–Cl3": 2.71, "Al1–Cl4": 2.31, "Cl4–Sc5": 2.58, "Al1–Br6": 2.51, "Sc5–Br7": 2.62, "Sc5–Br8": 2.62}, "bader_charge_e": -1.48, "bader_charges_e": {"Al1": 1.48, "Cl2": -0.8, "Cl3": -0.8, "Cl4": -0.79, "Sc5": 1.51, "Br6": -0.75, "Br7": -0.66, "Br8": -0.68}, "work_function_eV": {"clean": 4.43, "with_it": 4.88}, "d_band_centre_of_the_bonded_atoms_when_clean_eV": 1.96, "largest_move_of_a_slab_atom_Å": 0.32, "wavenumbers_cm-1": "18 36 39 42 51 54 67 80 88 91 97 108 111 117 135 140 176 186 217 230 243 252 315 480", "structure_Å": "Al1 0.00 0.00 2.34; Cl2 -0.07 1.59 3.76; Cl3 2.60 0.70 2.01; Cl4 0.59 -1.95 3.43; Sc5 0.01 -4.08 2.10; Br6 -2.42 -0.63 2.42; Br7 2.41 -4.97 2.68; Br8 -1.80 -5.85 2.79; Sc(s) -1.35 -0.83 -0.13; Al(s) 1.33 0.05 -0.12; Sc(s) 4.09 1.05 -0.04; Sc(s) 2.99 -4.65 0.04; Al(s) -1.92 -3.63 -0.15; Al(s) 0.92 -2.65 -0.18; Al(s) 0.35 -5.67 -0.27; Sc(s) -2.34 -6.45 0.12"}}, "notes": ["Whatever has over nine atoms other than H, or touched its own image, is in a wider cell than the rest. Each energy is taken against its own cell's clean slab.", "Past the top further bonds part, to give AlBrCl2* + ScBr2* + Cl*, so the path doesn't end at the equation's products, and any backward rate follows only from detailed balance. ", "In rev-vdW-DF2, r²SCAN+rVV10, optB88-vdW, RPBE the top lies below the reactants or the products, so the barrier is only the rise to the higher of those."], "run_times": ["a search for a fragment's poses with the learned potential PET-MAD (116 atoms): 806 s on 16 vCPUs (Intel Xeon).", "a search for a step's saddles with the learned potential PET-MAD (120 atoms): 4,751 s on 16 vCPUs (AMD EPYC).", "rev-vdW-DF2 search for a saddle and its ends in our DFT code, with the learned potential PET-MAD choosing the steps (120 atoms): 5,144 s on 16 vCPUs (Intel Xeon).", "rev-vdW-DF2 relaxation of a slab in our DFT code (112 atoms): 53 s on 16 vCPUs (AMD EPYC).", "rev-vdW-DF2 single point on a slab in our DFT code, with a search for lower electronic states, 3 runs (112 to 120 atoms): 30 to 324 s each on 16 vCPUs (AMD EPYC, Intel Xeon).", "r²SCAN+rVV10 single point on a slab in our DFT code, with a search for lower electronic states, 2 runs (112 to 120 atoms): 126 to 155 s each on 16 vCPUs (AMD EPYC, Intel Xeon).", "optB88-vdW single point on a slab in our DFT code, with a search for lower electronic states, 2 runs (112 to 120 atoms): 43 to 75 s each on 16 vCPUs (AMD EPYC, Intel Xeon).", "RPBE single point on a slab in our DFT code, with a search for lower electronic states, 2 runs (112 to 120 atoms): 23 to 31 s each on 16 vCPUs (AMD EPYC).", "rev-vdW-DF2 force constants of an adsorbate by finite differences in our DFT code, 2 runs (120 atoms): 507 to 509 s each on 16 vCPUs (AMD EPYC)."]}